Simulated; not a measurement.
{"formula": "ZnV3O8", "space_group": "Cm", "property": "dielectric response", "method": {"name": "r²SCAN+U (U = 1 eV on V) finite displacements for the vibrations and the Born charges, by forces and Berry phases, and HSE06 perturbation theory for the electronic permittivity, at 0 K, in its magnetic order", "program": "dft", "known_error": "In our tests of this method on magnetic insulators in which HSE06 gave a value, most of them with a U, the electronic permittivity was typically 5% from the measured one (12 crystals, whose mean errors reached 10%), and the static one typically 7% (15, many measured at room temperature, whose mean errors reached 21%)."}, "notes": ["Perturbation theory here doesn't take r²SCAN with spin, so the electronic permittivity is HSE06's, on the same structure.", "The indices and the reflectance, at normal incidence, hold well below the gap and above the vibrations, and the polarisability is by Clausius and Mossotti's relation. A single permittivity is a mean over directions, and the single index and the reflectance follow from the mean electronic permittivity. The principal indices are listed lowest first, and the birefringence is their spread.", "Tensors have x along a and y in the plane of a and b, and a Born tensor is that of the atom at its site's listed position, with a row for each direction of the field. An element's sites are numbered in the structure's order.", "The listed frequencies are harmonic, at Γ and transverse, with each degenerate set given once, and a negative one is imaginary. Stability away from Γ wasn't calculated.", "The remaining notes are on the crystal's structure and ground state.", "r²SCAN+U can choose the wrong magnetic order, or give one to a crystal that really has none.", "A U can give moments to a compound with one d electron that really has none, as it does the metal SrVO₃, and VO₂, whose ions really pair."], "caution": "Some of these results are doubtful; see the notes after them.", "structure": {"cell": {"a": 12.074, "b": 3.658, "c": 6.478, "beta": 106.25}, "sites": [["Zn", "2a", 0, 0, 0], ["V", "2a", 0.101, 0, 0.5708], ["V", "2a", 0.2969, 0, 0.0177], ["V", "2a", 0.4005, 0, 0.5886], ["O", "2a", 0.0706, 0, 0.312], ["O", "2a", 0.1527, 0, 0.9408], ["O", "2a", 0.2511, 0, 0.6509], ["O", "2a", 0.339, 0, 0.3082], ["O", "2a", 0.4421, 0, 0.922], ["O", "2a", 0.566, 0, 0.6085], ["O", "2a", 0.8179, 0, 0.0102], ["O", "2a", 0.9429, 0, 0.6265]], "relaxed_in": "r²SCAN+U (U = 1 eV on V)", "starting_structure": "a calculated one from the Alexandria database"}, "values": {"static_permittivity": null, "electronic_permittivity": 6.05, "ionic_permittivity": null, "refractive_index": 2.46, "principal_refractive_indices": [2.305, 2.48, 2.585], "birefringence": 0.28, "reflectance_below_the_gap": 0.178, "electronic_polarisability_Å3_per_formula_unit": 20.6, "static_permittivity_tensor": null, "electronic_permittivity_tensor": [[5.83, 0, 0.41], [0, 6.68, 0], [0.41, 0, 5.64]], "born_charges_e": [{"site": "Zn", "mean": 2.71, "tensor": [[3.03, 0, 0.18], [0, 2.23, 0], [0.26, 0, 2.88]]}, {"site": "V1", "mean": 5.06, "tensor": [[4.96, 0, 1.32], [0, 5.96, 0], [1.22, 0, 4.25]]}, {"site": "V2", "mean": 7.52, "tensor": [[4.8, 0, 0.86], [0, 11.03, 0], [0.23, 0, 6.72]]}, {"site": "V3", "mean": 5.91, "tensor": [[4.81, 0, -0.17], [0, 5.82, 0], [-0.27, 0, 7.1]]}, {"site": "O1", "mean": -1.56, "tensor": [[-0.82, 0, -0.57], [0, -0.9, 0], [-0.14, 0, -2.95]]}, {"site": "O2", "mean": -2.17, "tensor": [[-3.35, 0, -0.99], [0, -1.15, 0], [-1.3, 0, -2.0]]}, {"site": "O3", "mean": -1.88, "tensor": [[-2.53, 0, -0.67], [0, -0.79, 0], [-0.25, 0, -2.32]]}, {"site": "O4", "mean": -3.0, "tensor": [[-0.75, 0, -0.22], [0, -1.52, 0], [-0.4, 0, -6.72]]}, {"site": "O5", "mean": -2.8, "tensor": [[-2.99, 0, 0.27], [0, -2.26, 0], [0.63, 0, -3.15]]}, {"site": "O6", "mean": -2.91, "tensor": [[-3.22, 0, -0.07], [0, -4.67, 0], [-0.46, 0, -0.83]]}, {"site": "O7", "mean": -3.73, "tensor": [[-1.26, 0, -0.01], [0, -8.67, 0], [0.3, 0, -1.28]]}, {"site": "O8", "mean": -3.16, "tensor": [[-2.67, 0, 0.06], [0, -5.08, 0], [0.17, 0, -1.72]]}], "infrared_active_frequencies_cm-1": [-311, 124, 126, 131, 163, 194, 201, 211, 213, 232, 252, 263, 284, 294, 296, 303, 355, 366, 376, 413, 426, 446, 459, 469, 486, 507, 520, 603, 687, 712, 734, 868, 1000], "permittivity_that_each_adds": null, "other_optical_frequencies_cm-1": [], "highest_polar_longitudinal_frequency_cm-1": 1048}, "ground_state": {"method": "r²SCAN+U", "program": "dft", "energy_above_hull_meV_per_atom": 62, "magnetic_order": "ferromagnetic", "kind_of_order_is_decided_in_this_method": false}, "notes_on_the_results": {"notes": ["The static permittivity is too unsure to count as a result. A vibration at Γ is imaginary, at 311i cm⁻¹, so in r²SCAN+U the crystal would distort, unless zero-point motion or heat holds it. The ions' response holds only at a minimum. Moving the atoms along the vibration at 311i cm⁻¹ would lower the space group to P1. From the electrons and the real vibrations alone, the static permittivity would be 25.1 along b, and from 18.6 to 45.7 in the plane of a and c, with a mean of 29.8. That leaves out a polar vibration that came out imaginary or at zero, so a real crystal's value may be far higher for a field along that vibration's dipole.", "The lowest optical vibration's kinetic energy is 67% V and 33% O, and the highest one's 80% O and 20% V.", "By site, the lowest vibration's kinetic energy is 66% V2 and 23% O7.", "Where the gap without exact exchange is narrow or closed, as it is here, HSE06's electronic permittivity can be far off.", "For comparison, the crystal was relaxed again and calculated wholly in PBEsol, with a U of 2.4 eV on V. Its volume there is 0.5% smaller. Its gap on the k-mesh is then 0.47 eV. That gives a mean electronic permittivity of 9.05 and no firm static one, with the lowest vibration at 290i cm⁻¹. That relaxation, and any run in PBEsol with phonons or Berry phases, count in this record's times, but not in its values.", "The remaining notes are on the crystal's structure and ground state.", "The crystal lies 62 meV per atom above another structure of this formula, a measured one (COD 1525827) in space group Iba2.", "The magnetic order is undecided, since the lowest states are too close to rank with confidence."]}, "run_times": {"this_property": ["r²SCAN+U finite-difference Γ-point phonons with their ground state (12 atoms, 160 k-points, spin-polarised): 13 min on 16 vCPUs (Intel Xeon).", "r²SCAN+U single point with Berry-phase polarisation, 49 runs (12 atoms, 600 k-points, spin-polarised): 38 s to 2.1 min each on 16 vCPUs (Intel Xeon), summing to 58 min.", "HSE06 single point (12 atoms, 72 k-points, spin-polarised): 3.5 min on 16 vCPUs (Intel Xeon).", "HSE06 DFPT permittivity and Born charges with their ground state (12 atoms, 72 k-points, further k-points of its own for the field's response, spin-polarised): 9.1 min on 32 vCPUs (Intel Xeon).", "PBEsol+U single point, 5 runs (12 atoms, spin-polarised): from 8 s (36 k-points, light settings) to 36 s (288 k-points) on 4 vCPUs (AMD EPYC), summing to 80 s.", "PBEsol+U search for the lowest filling of the orbitals, 2 runs (12 atoms, 16 k-points, spin-polarised, light settings): 9 to 25 s each on 4 vCPUs (AMD EPYC).", "PBEsol+U relaxation (12 atoms, 128 k-points, spin-polarised, 7 steps): 21 s on 16 vCPUs (AMD EPYC).", "PBEsol+U single point with band energies, 2 runs (12 atoms, 288 k-points, spin-polarised): 17 s (bands at 56 k-points) and 27 s (bands at 284 k-points) on 16 vCPUs (AMD EPYC).", "PBEsol+U DFPT Γ-point phonons, permittivity and Born charges with their ground state (12 atoms, 288 k-points, further k-points of its own for the field's response, spin-polarised): 3.0 min on 16 vCPUs (Intel Xeon).", "Together these used 26 vCPU-hours."]}}